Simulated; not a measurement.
{"formula": "Sr2Sb", "space_group": "I4/mmm", "property": "Seebeck coefficient against doping and temperature", "of": {"carriers": "electrons"}, "method": {"name": "Boltzmann equation at a constant relaxation time, on r²SCAN's bands with spin–orbit coupling and without rVV10", "program": "The DFT code and BoltzTraP2 26.3.1", "known_error": "In our tests on six undoped semimetals at 300 K, it had the wrong sign in four, and missed the measured coefficients by 9 to 177 μV/K. In later tests with the DFT code on ScAs and WSi₂, whose bands overlap by over 1 eV, it had the right signs, and missed their small coefficients by up to 7 μV/K. Our only test on a doped crystal whose bands overlap by over 0.1 eV in r²SCAN was Cu₃SbSe₄, which is really a semiconductor, and there it missed measured coefficients by up to 340 μV/K."}, "notes": ["BoltzTraP2 interpolated the bands from 484 k-points that symmetry leaves distinct, and misses further points near the edges by about 3 meV.", "Each mass is that of one parabolic band with as many electrons and the same conductivity or Seebeck coefficient. Those are of the electrons alone, and count the undoped crystal's own among them.", "The values without an axis are for grains of all orientations side by side.", "While one sign of carrier conducts, the coefficient depends on how the relaxation time changes with energy, and not on its length. The second set of values has scattering in proportion to the density of states, which in doped crystals missed measurements by more, nearly always falling short, and sometimes had the wrong sign. Among undoped semimetals it had the measured sign in CoSi, NbP, NbAs, TaAs and ScAs, but on r²SCAN's bands not in Fe₂VAl.", "Doping only moves the Fermi level in the static crystal's bands, which is crude at 10²¹ per cm³. Phonon drag and polarons are left out, and whether the crystal can be so doped or so heated isn't calculated."], "caution": "Some of these results are doubtful; see the notes after them.", "structure": {"cell": {"a": 5.008, "c": 17.744}, "sites": [["Sr", "4c", 0, 0.5, 0], ["Sr", "4e", 0, 0, 0.1779], ["Sb", "4e", 0, 0, 0.3652]], "relaxed_in": "r²SCAN+rVV10", "starting_structure": "a calculated one from the Materials Project"}, "values": {"net_doping_per_cm3": [1e+18, 1e+19, 1e+20, 1e+21], "seebeck_coefficient_microvolt_per_K": {"300 K": [3, 2, -12, -10], "600 K": [-1, -2, -7, -34], "900 K": [-12, -12, -16, -48]}, "seebeck_coefficient_with_scattering_by_density_of_states_microvolt_per_K": {"300 K": [6, 5, -4, -37], "600 K": [-12, -12, -18, -48], "900 K": [-25, -25, -29, -48]}, "seebeck_coefficient_by_axis_microvolt_per_K": {"a": {"300 K": [3, 2, -12, -11], "600 K": [-2, -2, -8, -33], "900 K": [-11, -12, -15, -45]}, "c": {"300 K": [2, 1, -1, 36], "600 K": [6, 6, 5, -65], "900 K": [-31, -32, -37, -116]}}, "conductivity_over_relaxation_time_1e18_per_ohm_m_s": {"300 K": [23, 23, 24, 35], "600 K": [29, 29, 29, 36], "900 K": [32, 32, 32, 39]}, "conductivity_over_relaxation_time_by_axis_1e18_per_ohm_m_s": {"a": {"300 K": [33, 33, 34, 51], "600 K": [41, 41, 41, 53], "900 K": [46, 46, 46, 56]}, "c": {"300 K": [3.9, 3.9, 3.9, 2.6], "600 K": [4.0, 4.0, 4.0, 4.0], "900 K": [4.3, 4.3, 4.3, 5.8]}}, "undoped_seebeck_coefficient_microvolt_per_K": {"300 K": 3, "600 K": -1, "900 K": -12}, "undoped_seebeck_coefficient_with_scattering_by_density_of_states_microvolt_per_K": {"300 K": 6, "600 K": -11, "900 K": -25}, "undoped_seebeck_coefficient_by_axis_microvolt_per_K": {"a": {"300 K": 3, "600 K": -2, "900 K": -11}, "c": {"300 K": 2, "600 K": 6, "900 K": -31}}, "undoped_conductivity_over_relaxation_time_1e18_per_ohm_m_s": {"300 K": 23, "600 K": 29, "900 K": 32}, "undoped_conductivity_over_relaxation_time_by_axis_1e18_per_ohm_m_s": {"a": {"300 K": 33, "600 K": 41, "900 K": 46}, "c": {"300 K": 3.9, "600 K": 4.0, "900 K": 4.3}}, "undoped_carriers_of_each_sign_per_cm3": {"300 K": 1.4e+20, "600 K": 2.7e+20, "900 K": 4e+20}, "fermi_level_above_the_conduction_band_bottom_eV": {"300 K": [0.06, 0.06, 0.07, 0.19], "600 K": [0.06, 0.06, 0.07, 0.2], "900 K": [0.06, 0.06, 0.07, 0.2]}, "conductivity_mass_in_electron_masses": {"300 K": [0.37, 0.37, 0.39, 0.81], "600 K": [0.54, 0.54, 0.56, 0.84], "900 K": [0.69, 0.69, 0.7, 0.88]}, "seebeck_mass_in_electron_masses": {"300 K": [1.6, 1.6, 1.5, 0.41], "600 K": [1.2, 1.2, 1.2, 0.92], "900 K": [1.1, 1.1, 1.1, 1.1]}, "highest_power_factor_over_relaxation_time_1e10_W_per_m_K2_s": {"300 K": 2.7, "600 K": 4.3, "900 K": 9.2}, "doping_at_that_power_factor_per_cm3": {"300 K": 4e+20, "600 K": 1e+21, "900 K": 1e+21}, "seebeck_coefficient_at_that_power_factor_microvolt_per_K": {"300 K": -31, "600 K": -34, "900 K": -48}, "overlap_of_these_bands_eV": 0.1}, "ground_state": {"method": "r²SCAN+rVV10", "program": "dft", "energy_above_hull_meV_per_atom": 30, "magnetic_order": "none"}, "notes_on_the_results": {"notes": ["The undoped crystal's own electrons and holes change the coefficient by 10 μV/K or more up to 10²⁰ per cm³ at 300 K, up to 10²¹ at 600 K and up to 10²¹ at 900 K, and the second set's often at heavier doping and lower temperature too. Those values, of which some even have their sign reversed, hang on the overlap, and on giving electrons and holes the same relaxation time. r²SCAN can close a real gap. HSE06 gives these bands no gap.", "The bands have an overlap of 0.10 eV, against an overlap of 0.11 eV without spin–orbit coupling. A narrow gap or an overlap can change much with the method, and these results with it.", "Within 0.3 eV of their bottom, the conduction bands have minima at a point near k = (0.42, 0.39, 0) (4 valleys) and at the zone-boundary point k = (0, 0, 1) (one valley, 0.21 eV higher). Here k is in the reciprocal axes of the conventional cell. Valleys with a barrier of under 15 meV between them count as one.", "If the real crystal has a gap, even HSE06 may leave it too narrow or closed, since the structure was relaxed without one, which can move the bonds that set it.", "The undoped values hang on the overlap, and the coefficient above all on the assumption that electrons and holes have the same relaxation time.", "The highest power factor is sought among the dopings of 10¹⁷ to 10²¹ per cm³ that give the coefficient the carriers' own sign, and leave the Fermi level within 0.5 eV of the overlap. At 600 and 900 K it is still rising at one of those limits. At 300, 600 and 900 K its coefficient is under 100 μV/K in size, so the carriers' own conduction of heat would leave a poor thermoelectric."]}, "run_times": {"this_property": ["r²SCAN single point, 2 runs (6 atoms): 7 s (75 k-points) and 12 s (392 k-points) on 4 vCPUs (AMD EPYC).", "r²SCAN single point with band energies, 3 runs (6 atoms, 243 k-points): from 12 s (bands at 30 k-points) to 24 s (bands at 129 k-points) on 4 vCPUs (AMD EPYC), summing to 50 s.", "r²SCAN single point with band energies (6 atoms, 243 k-points, bands at 282 k-points): 13 s on 16 vCPUs (AMD EPYC).", "r²SCAN+SOC single point with band energies, 4 runs (6 atoms, 243 k-points): from 12 s (bands at 30 k-points) to 51 s (bands at 269 k-points) on 16 vCPUs (AMD EPYC), summing to 1.9 min.", "BoltzTraP2, band interpolation and Boltzmann transport (6 atoms, 5 bands, 484 irreducible k-points): 13 s on 4 vCPUs (AMD EPYC).", "BoltzTraP2, band interpolation and search for valleys (6 atoms, 5 bands, 484 irreducible k-points): 11 s on 4 vCPUs (AMD EPYC).", "Together these used 41 vCPU-minutes."]}}